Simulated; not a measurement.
{"formula": "Ti2AlN", "space_group": "P6_3/mmc", "property": "relaxed structure and ground state", "method": {"name": "RPBE", "program": "dft", "in_general": "The crystal is relaxed with density functional theory in a plane-wave PAW code, using RPBE, a GGA functional, with spin. DFT starts from a learned potential's guess (PET-MAD or PET-OMat) where that lies near the starting structure, and from the starting structure too where the guess goes far. A few collinear magnetic orders are tried wherever a moment survives, and the relaxation keeps the starting symmetry unless such an order lowers it. All this is at 0 K, for perfectly ordered crystals, without zero-point energy, spin–orbit coupling, a Hubbard U or long-range dispersion forces."}, "structure": {"cell": {"a": 3.013, "c": 13.737}, "sites": [["Ti", "4f", "1/3", "2/3", 0.5853], ["Al", "2c", "1/3", "2/3", 0.25], ["N", "2a", 0, 0, 0]], "relaxed_in": "RPBE", "starting_structure": "a calculated one from the Materials Project", "before_relaxation": {"space_group": "P6_3/mmc", "cell": {"a": 2.98, "c": 13.624}, "sites": [["Ti", "4f", "1/3", "2/3", 0.5858], ["Al", "2c", "1/3", "2/3", 0.25], ["N", "2a", 0, 0, 0]]}}, "values": {"volume_Å3_per_atom": 13.5, "density_g_per_cm3": 4.21, "formation_energy_eV_per_atom": -1.07, "band_gap_eV": 0.0, "magnetic_order": "none"}, "notes_on_the_results": {"notes": ["Relaxed Ti₂AlN: space group P6_3/mmc, 8 atoms in the primitive cell, 13.50 Å³ per atom, 4.21 g/cm³", "Neighbours: Ti has 3 N at 2.10 Å, 3 Al at 2.85 Å and 9 Ti (3 at 2.92 and 6 at 3.01 Å). Al has 6 Ti at 2.85 Å and 6 Al at 3.01 Å [anticuboctahedron]. N has 6 Ti at 2.10 Å [NTi₆ octahedron].", "Formation energy: −1.070 eV per atom, from hcp Ti (space group P6_3/mmc), fcc Al (space group Fm-3m) and N₂ molecules.", "Magnetism: no moments. No lower state came from starting with parallel spins.", "Band gap (RPBE): none, so it is a metal. The density of states at the Fermi level, averaged over about 0.1 eV, is 0.50 per eV per atom."]}, "run_times": {"this_calculation": ["RPBE single point, 5 runs (8 atoms): from 7 s (432 k-points, light settings) to 13 s (1,024 k-points) on 4 vCPUs (Intel Xeon), summing to 51 s.", "RPBE relaxation (8 atoms, 441 k-points, 6 steps): 19 s on 4 vCPUs (Intel Xeon).", "RPBE single point with band energies (8 atoms, 507 k-points, bands at 174 k-points): 15 s on 4 vCPUs (Intel Xeon).", "Together these used 5.7 vCPU-minutes."]}}